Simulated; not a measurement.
{"formula": "RbI2", "space_group": "I4/mmm", "property": "lattice thermal conductivity", "of": {"temperature_K": 300}, "method": {"name": "the phonons' Boltzmann equation with three-phonon, four-phonon and isotope scattering, and wave-like tunnelling between branches, on forces from r²SCAN+rVV10", "program": "The DFT code, phono3py 4.13 and FourPhonon 1.3, with our own scripts for the force constants", "known_error": "In our tests near 300 K, some in PBEsol, crystals that were too anharmonic for this method or had imaginary modes came out at 0.3 to 4 times the measured value."}, "notes": ["An element's sites are numbered in the order in which the structure lists them.", "Wavevectors q are in the reciprocal axes of the conventional cell.", "The values leave out spin–orbit coupling.", "The remaining notes are on the crystal's structure and ground state.", "The gap of a halide in r²SCAN+rVV10 is typically 25 to 35% too narrow, by our tests.", "With spin–orbit coupling a gap in r²SCAN+rVV10 is usually too narrow, so it needn't be nearer the real one than the gap without."], "caution": "Some of these results are doubtful; see the notes after them.", "values": {"conductivity_W_per_m_K": null}, "structure": {"cell": {"a": 4.835, "c": 24.19}, "sites": [["Rb", "4e", 0, 0, 0.145], ["I", "4e", 0, 0, 0.3051], ["I", "4e", 0, 0, 0.4403]], "relaxed_in": "r²SCAN+rVV10", "starting_structure": "a calculated one, made by putting other elements into a structure from the Materials Project or the Crystallography Open Database and relaxing it with the learned potential PET-OMat"}, "ground_state": {"method": "r²SCAN+rVV10", "program": "dft", "energy_above_hull_meV_per_atom": 35, "magnetic_order": "none"}, "notes_on_the_results": {"notes": ["The conductivity isn't settled, since in displacements as large as thermal motion's at 300 K the cubic forces are 30.3% of the harmonic ones, and we trust force constants of the lattice at rest only up to 30%. The fitted force constants give no imaginary phonon.", "Its phonons' widths are on average 12.0% of their frequencies, where we trust this perturbation theory only up to 8%. The solution itself came to 0.32 W/(m K), as a mean over directions. That and the figures below may be far off, and count as no values. In our tests, crystals that were too anharmonic mostly came out at 0.4 to 0.9 times their measured conductivities, but CuI at 4 times. The force constants were fitted to the forces in 108 randomly displaced supercells, with Born charges found by perturbation theory with r²SCAN.", "By direction, the solution came to 0.30 W/(m K) in the plane of a and b, and 0.35 along c.", "The heat capacity is 0.87 MJ/(m³ K). In displacements as large as classical thermal motion's, the cubic forces are 30% of the harmonic ones. The strongest bonds set that figure, which says little of a loosely held atom. Over all the modes, most of which carry little heat, the phonons' widths are on average 12.0% of their frequencies. Four-phonon collisions make 25% of the scattering of those that carry the heat.", "Half of the heat is carried by phonons below 21 cm⁻¹, and nine tenths below 62, in a spectrum that reaches 159 and whose widest gap runs from 106 to 150. Half is carried by free paths of over 4.4 nm, in modes that hold 2.6% of the heat capacity. Half is carried by phonons that are faster than 1.2 km/s, and half by those that live longer than 3.4 ps. These medians follow whichever modes still carry the heat, so more scattering can raise them.", "By frequency, in steps of 10 cm⁻¹ from zero, the shares of the heat are 14, 33, 25, 7, 5, 5, 3 and 3%, with 4% above 80. By branch, counted from the lowest at each wavevector, the first 6 carry 23, 26, 15, 5, 5 and 4%, and the other 12 together 21%.", "These are the 8 modes with the largest shares of the heat on this mesh of 2,166 wavevectors, each with its number of equivalent wavevectors, its frequency, speed and lifetime, and their joint share: branch 3 at q = (1/19, 0, 0), ×4, 7 cm⁻¹, 1.9 km/s, 26 ps, 2.1%; branch 2 at q = (2/19, 1/19, 1/3), ×16, 14 cm⁻¹, 2.5 km/s, 4.6 ps, 1.7%; branch 3 at q = (1/19, 0, 1/3), ×8, 13 cm⁻¹, 2.8 km/s, 4.8 ps, 1.6%; branch 1 at q = (2/19, 1/19, 1/3), ×16, 10 cm⁻¹, 1.5 km/s, 12 ps, 1.6%; branch 2 at q = (1/19, 0, 1/3), ×8, 8 cm⁻¹, 1.8 km/s, 12 ps, 1.6%; branch 1 at q = (1/19, 0, 1/3), ×8, 7 cm⁻¹, 1.5 km/s, 13 ps, 1.3%; branch 2 at q = (2/19, 1/19, 0), ×8, 9 cm⁻¹, 1.5 km/s, 16 ps, 1.2%; branch 2 at q = (1/19, 0, 0), ×4, 6 cm⁻¹, 1.6 km/s, 22 ps, 1.2%. The modes nearest Γ also stand for the longer waves that the mesh misses, so their shares, and those of the lowest frequencies, depend on the mesh. The four-phonon rates are sampled at random, so the lifetime and share of a mode that is scattered mostly that way can be far off.", "It would be 26% higher without four-phonon scattering, the same with one isotope of each element, and the same by relaxation times, which treat every collision as resisting the flow. Tunnelling between modes gives 34% of it, or 0.11 W/(m K), which is left out of the shares of the heat above. Our own correction for the longest sound waves, which phono3py's mesh samples poorly, gives 4% of the conductivity. In grains of 100 nm, whose walls scatter every phonon, it is 0.30 W/(m K), or 94% as much. That includes 0.11 W/(m K) of tunnelling, which was calculated again with the walls' scattering added to the modes' widths. Of the heat in those grains, tunnelling aside, half is carried below 22 cm⁻¹ and nine tenths below 64, and the lowest three branches carry 63%. With tunnelling, the conductivity within such a grain is 0.28 W/(m K) along a, 0.28 along b and 0.34 along c. Tunnelling isn't calculated again for the mean values without four-phonon scattering and with one isotope of each element, but is held at 0.11 W/(m K).", "By the fitted force constants, the lowest optical mode at Γ is 21 cm⁻¹, moving the atoms mostly perpendicular to c, with 63% of its kinetic energy on I (54% on I1) and 37% on Rb; and the lowest mode of the waves that double the cell, at the zone-boundary point q = (0, 0, 1), is 6 cm⁻¹, moving the atoms mostly perpendicular to c, with 66% of its kinetic energy on I (57% on I1) and 34% on Rb. Under 40 cm⁻¹ the fit can be off by tens of cm⁻¹, and can hide a weak instability. A mode can be low because its atoms are heavy, so these shares needn't show which atom is held most loosely.", "At 300 K its phonons are strongly damped. Heat then also shifts their frequencies, which is left out, and can change the value by a third or more.", "In its harmonic spectrum, by frozen waves, a mode at Γ or on the zone's boundary is too soft, beside the calculation's noise, to be sure of its frequency or that it's real."]}, "run_times": {"this_property": ["Drawing of randomly displaced supercells: 1 s on 4 vCPUs (AMD EPYC).", "r²SCAN+rVV10 single point, 88 runs: from 5 s (30 atoms, 6 k-points) to 25 s (30 atoms, 2×2×2 k-mesh) on 16 vCPUs, summing to 17 min.", "r²SCAN+rVV10 single point, 24 runs: from 21 s to 41 s (both of those: 18 atoms, 12 k-points) on 4 vCPUs (Intel Xeon), summing to 13 min.", "r²SCAN DFPT permittivity and Born charges with their ground state (6 atoms, 64 k-points, further k-points of its own for the field's response): 57 s on 4 vCPUs (Intel Xeon).", "phono3py and FourPhonon, phonon Boltzmann transport with three-phonon scattering and randomly sampled four-phonon processes, after a fit of force constants to given forces (6 atoms, 2,166 three-phonon q-points): 2.5 min on 16 vCPUs (Intel Xeon).", "Together these used 6.3 vCPU-hours."]}}